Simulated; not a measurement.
{"formula": "C10H11Cl4CuN3", "space_group": "P-1", "property": "effective masses", "method": {"name": "r²SCAN+rVV10 without spin–orbit coupling or phonons, as the bare bands' conductivity masses, averaged over each edge's carriers at 300 K", "program": "The DFT code and BoltzTraP2 26.3.1"}, "notes": ["A carrier's mass is the harmonic mean over directions.", "The distance to the next band is the least at one k-point, among the states within 0.1 eV of the edge.", "The moments are held in their order, which a real crystal may have lost at 300 K. Another order, even of nearly the same energy, can halve or double a heavy mass.", "Values are capped at 50 mₑ. A heavier mass is only rough, and the interpolation's noise can make it far too light.", "Coordinates of k are in the reciprocal axes of the conventional cell.", "The remaining notes are on the crystal's structure and ground state.", "r²SCAN binds monovalent Cu in halides too weakly against divalent Cu and the metal, by 0.3 to 0.5 eV for each Cu atom in our tests against measurement. So it makes the real CuCl, CuBr and CuI unstable, and halides with less Cu too stable.", "Without a U, the gap in r²SCAN+rVV10 of a compound with moments on an open d shell can be several times too narrow.", "r²SCAN+rVV10 can choose the wrong magnetic order, or give one to a crystal that really has none."], "caution": "Some of these results are doubtful; see the notes after them.", "values": {"electron_mass_mₑ": "over 50", "electron_masses_by_direction_mₑ": {"at 10° from c": "over 50", "at 13° from b": "over 50", "at 10° from the normal to the bc plane": "over 50"}, "electron_density_of_states_mass_mₑ": 16, "effective_density_of_conduction_states_at_300_K_per_cm3": 1.7e+21, "conduction_bottom_at": "zone-boundary point k = (0.5, 0, −0.5)", "distance_to_the_next_conduction_band_of_its_spin_eV": 1.44, "hole_mass_mₑ": 31, "hole_masses_by_direction_mₑ": {"at 3° from [110]": 12, "at 6° from the normal to the ab plane": "over 50", "at 16° from [1−10]": "over 50"}, "hole_density_of_states_mass_mₑ": 14, "effective_density_of_valence_states_at_300_K_per_cm3": 1.2e+21, "valence_top_at": "Γ", "distance_to_the_next_valence_band_of_its_spin_eV": 0.2}, "structure": {"cell": {"a": 7.236, "b": 8.887, "c": 11.811, "alpha": 109.39, "beta": 95.25, "gamma": 107.03}, "sites": [["Cu", "2i", 0.196, 0.0073, 0.2679], ["C", "2i", 0.0869, 0.5868, 0.7813], ["C", "2i", 0.1127, 0.7507, 0.8548], ["C", "2i", 0.135, 0.5558, 0.6657], ["C", "2i", 0.2108, 0.6881, 0.6278], ["C", "2i", 0.2351, 0.853, 0.7053], ["C", "2i", 0.3741, 0.5053, 0.1447], ["C", "2i", 0.3802, 0.6159, 0.0833], ["C", "2i", 0.4063, 0.1525, 0.7394], ["C", "2i", 0.4772, 0.5705, 0.2635], ["C", "2i", 0.4896, 0.7864, 0.1399], ["N", "2i", 0.1826, 0.878, 0.8149], ["N", "2i", 0.3016, 0.9863, 0.6687], ["N", "2i", 0.4152, 0.2626, 0.6825], ["H", "2i", 0.0284, 0.4834, 0.8117], ["H", "2i", 0.0781, 0.7884, 0.9451], ["H", "2i", 0.1144, 0.4271, 0.6056], ["H", "2i", 0.1835, 0.9963, 0.8677], ["H", "2i", 0.2554, 0.6683, 0.5405], ["H", "2i", 0.2793, 0.9528, 0.5743], ["H", "2i", 0.2908, 0.3711, 0.1015], ["H", "2i", 0.2966, 0.567, -0.01], ["H", "2i", 0.3445, 0.2205, 0.5918], ["H", "2i", 0.4768, 0.4957, 0.3197], ["H", "2i", 0.5108, 0.1268, 0.9061], ["Cl", "2i", 0.0544, 0.2122, 0.8731], ["Cl", "2i", 0.2055, 0.858, 0.3886], ["Cl", "2i", 0.2828, 0.2634, 0.4214], ["Cl", "2i", 0.3251, 0.1076, 0.1307]], "relaxed_in": "r²SCAN+rVV10", "starting_structure": "a measured one from the Crystallography Open Database"}, "ground_state": {"method": "r²SCAN+rVV10", "program": "dft", "energy_above_hull_meV_per_atom": 213, "magnetic_order": "antiferromagnetic", "kind_of_order_is_decided_in_this_method": false}, "notes_on_the_results": {"notes": ["Electrons, whose edge lies at the zone-boundary point k = (0.5, 0, −0.5): 99 mₑ at 10° from c, 120 at 13° from b and 410 at 10° from the normal to the bc plane, with a harmonic mean of 150. Their density-of-states mass, with all bands and valleys, is 16.5 mₑ. At the edge's own wavevector, the next band of its spin lies 1.63 eV higher. Among the states within 0.1 eV of the edge, that vertical distance falls to about 1.44 eV.", "Holes, whose edge lies at Γ: 12.3 mₑ at 3° from [110], 81 at 6° from the normal to the ab plane and 380 at 16° from [1−10], with a harmonic mean of 31.1. Their density-of-states mass, with all bands and valleys, is 13.5 mₑ. At the edge's own wavevector, the next band of its spin lies 0.20 eV lower. Among the states within 0.1 eV of the edge, that vertical distance is no smaller.", "HSE06 puts the conduction bottom at zone-boundary point k = (0, 0, 0.5), so the electrons' masses may differ from these.", "HSE06 puts the valence top at zone-boundary point k = (0, 0, 0.5), so the holes' masses may differ from these.", "The gap of these bands, 1.31 eV, is well under HSE06's, 2.74, but HSE06 can overstate the gaps of such compounds, so either may be the nearer.", "The remaining notes are on the crystal's structure and ground state.", "Its volume ends 6% smaller and its cell's a ends 7% shorter than in the measured structure from which it began. The calculation leaves out thermal and zero-point expansion.", "The magnetic order is undecided, since the lowest states are too close to rank with confidence.", "The gap depends on the order: in r²SCAN+rVV10 and on the same k-points, another state, with a net moment of 1.0 μB per formula unit, has a gap that is 0.08 eV narrower."], "on_the_method": {"known_error": "We have no test on magnets or on crystals of molecules or on bands as narrow as its electrons' and holes', whose masses depend strongly on the functional, and whose real carriers often hop as small polarons."}}, "run_times": {"this_property": ["r²SCAN+rVV10 single point with band energies, 4 runs (58 atoms, 60 k-points, spin-polarised): from 2.0 min (bands at 51 k-points) to 13 min (bands at 320 k-points) on 16 vCPUs (Intel Xeon), summing to 31 min.", "BoltzTraP2, band interpolation and Boltzmann transport (58 atoms, 12 bands, 103 irreducible k-points): 4 s on 4 vCPUs (Intel Xeon).", "Together these used 8.2 vCPU-hours."]}}